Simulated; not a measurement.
{"formula": "MgZnTe2", "space_group": "I-42d", "property": "point defect", "of": {"defect": "interstitial H"}, "method": {"name": "r²SCAN+rVV10 supercell at one k-point, searched from several starting structures in PBEsol, corrected for its size, and set against HSE06's band edges", "program": "VASP 6.6.1, with our DFT code for the band edges and the permittivity, and pydefect 0.10.1 for the correction", "known_error": "Hydrogen's levels were 0.07 eV from measured ones on average in eight semiconductors; formation energies were 0.5 eV off for Schottky and Frenkel pairs, nearly all in halides, and a like calculation of neutral oxygen vacancies was 0.8 eV off."}, "notes": ["Charges from +1 to −1 were calculated, in a supercell of 48 atoms whose images lie 11.7 Å apart. There, at one mean-value k-point, away from Γ, VASP relaxed ten defect structures with PBEsol, and then, with r²SCAN+rVV10, the best at each charge that the defect held. A relaxation stops, often at its first step in the second functional, once it is predicted to gain under 4 meV more in the first or 8 meV in the second, and that gain is counted. One that runs out of steps may have up to 50 meV left. The size correction (after Kumagai and Oba) uses a static permittivity of 8.6 to 8.7 by axis.", "H₂ is taken as no richer than at 1000 K and 1 bar, and all else is at 0 K.", "Only its likeliest places were calculated, so a lower one may have been missed. Only the nearest neighbours are listed, so longer bonds may be left out. HSE06 often makes so wide a gap too narrow, by a few tenths of an eV or, in the widest, by over 2 eV, so levels may lie further from one edge or both than is given, and one just inside the true gap may be missed. The edges' error also passes into the formation energies of charged states, and of those with a shallow or localised carrier.", "The remaining notes are on the crystal's structure and ground state.", "The gap in r²SCAN+rVV10 is typically 20 to 30% too narrow, by our tests.", "With spin–orbit coupling a gap in r²SCAN+rVV10 is usually too narrow, so it needn't be nearer the real one than the gap without."], "values": {"host_band_gap_eV": 2.79, "stable_charges": [1, -1], "transition_levels": [{"charges": "+1/-1", "above_valence_band_eV": 1.15, "below_conduction_band_eV": 1.64}], "formation_energy_with_fermi_level_at_valence_band_top_eV": {"+1": 0.9, "-1": 3.2}, "formation_energy_with_fermi_level_in_mid_gap_eV": 1.8, "growth_for_these_energies": {"favours_the_defect": "most", "chemical_potentials_from_elements_at_0_K_eV": {"H": -0.71}, "in_equilibrium_with": ["H₂ gas at 1000 K and 1 bar"]}}, "structure": {"cell": {"a": 6.289, "c": 12.42}, "sites": [["Mg", "4a", 0, 0, 0], ["Zn", "4b", 0, 0, 0.5], ["Te", "8d", 0.2686, 0.25, 0.125]], "relaxed_in": "r²SCAN+rVV10", "starting_structure": "a calculated one from the Alexandria database"}, "ground_state": {"method": "r²SCAN+rVV10", "program": "our DFT code", "energy_above_hull_meV_per_atom": 16, "magnetic_order": "none"}, "notes_on_the_results": {"notes": ["Aligned by the mean electrostatic potential, HSE06's valence-band top lies 0.27 eV below r²SCAN+rVV10's, and its conduction-band bottom 0.09 eV above r²SCAN+rVV10's, whose gap is 2.43 eV with the supercell's settings. These values leave out spin–orbit coupling, which narrows the ground state's gap by 0.26 eV. Unless it is said below, a deep level stays put while those edges move, so its depth changes by that edge's shift.", "The level (+1/−1) takes more than one electron at once (negative U), and there the charge 0 lies 0.47 eV higher with its hole self-trapped (and its self-interaction taken out).", "At a charge of +1, it has 1 Te at 1.70 Å and 1 Zn at 2.04 Å. At a charge of −1, it has 1 Zn at 1.68 Å and 2 Mg at 2.18 Å, and one Zn atom has moved 1.2 Å towards it.", "The following capture's numbers are only for information, and aren't settled, since one of its two states is never stable. At a charge of 0 the defect can capture an electron from the conduction-band bottom, which frees 2.11 eV. The atoms then move, by 6.5 amu^½ Å in mass-weighted distance, and give 0.48 eV to phonons, so the emission peaks at 1.62 eV. Of that relaxation, 0.11 eV is the correction for the cell's size, mostly for the ions' polarisation beyond it. The motion and its forces are only those within the cell. By the forces that set off that motion, the phonons' mean energy is 22 meV, and so the Huang–Rhys factor is 22. That makes the band 0.24 eV wide at half its height in the cold, and 0.38 eV at 300 K. The two states' parabolas cross 1.4 eV up, which is the classical barrier to capture without light. Any error in HSE06's gap passes into these energies. This capture is at the level (0/−1), 0.68 eV above the valence-band top and 2.11 eV below the conduction-band bottom. That isn't among the levels above, since the state at a charge of 0 misses being stable by 0.47 eV where it comes nearest. In that state the hole traps itself. 61% of its orbital is on one Te, with 13% on another Te nearby. The first Te's bond to Zn, of 2.58 Å, lengthens by 0.07 Å, and its 2 bonds to Mg, of 2.74 Å, lengthen by 0.07 Å. The Te moves 0.42 Å relative to those neighbours.", "With the Fermi level at the valence-band top, the formation energy is 2.51 eV at a charge of 0. By these runs that charge is never stable."]}, "run_times": {"this_property": ["Our DFT code, r²SCAN single point, 2 runs (8 atoms): 8 s (36 k-points) and 10 s (147 k-points) on 4 vCPUs (AMD EPYC).", "Our DFT code, r²SCAN single point with band energies, 3 runs (8 atoms): from 8 s (36 k-points, bands at 3 k-points) to 14 s (36 k-points, bands at 39 k-points) on 4 vCPUs (AMD EPYC), summing to 34 s.", "Our DFT code, HSE06 single point with band energies (8 atoms, 75 k-points, bands at 3 k-points): 77 s on 16 vCPUs (AMD EPYC).", "Our DFT code, r²SCAN DFPT Γ-point phonons, permittivity and Born charges with their ground state (8 atoms, 75 k-points, further k-points of its own for the field's response): 46 s on 16 vCPUs (AMD EPYC).", "pydefect, finite-size charge corrections, 16 runs: 2 to 4 s each on 4 vCPUs, summing to 36 s.", "Its runs, timed or not, include those on the perfect crystal, and any on an element, but not those behind its hull of competing phases."]}}